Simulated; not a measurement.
{"formula": "SrSiO3", "space_group": "P2_1/c", "property": "point defect", "of": {"defect": "Si vacancy", "site": ["Si", "4e", 0.1586, 0.0881, 0.4081]}, "method": {"name": "r²SCAN supercell at one k-point, searched from several starting structures in PBEsol, corrected for its size, and set against HSE06's band edges", "program": "VASP 6.6.1, with our DFT code for the band edges and the permittivity, and pydefect 0.10.1 for the correction"}, "notes": ["The remaining notes are on the crystal's structure and ground state.", "The measured crystal that matches it was made under high pressure, and may be only metastable at normal pressure.", "A real form can lie above another if it is made at high pressure or temperature. DFT can also misrank two forms, as r²SCAN puts rutile above anatase, and hcp Co above bcc.", "The gap in r²SCAN is typically 20 to 30% too narrow, by our tests."], "caution": "Some of these results are doubtful; see the notes after them.", "values": {"host_band_gap_eV": 6.51, "stable_charges": [2, 1, 0, -1, -2, -3, -4], "transition_levels": [{"charges": "+2/+1", "above_valence_band_eV": 0.35, "below_conduction_band_eV": 6.16}, {"charges": "+1/0", "above_valence_band_eV": 1.23, "below_conduction_band_eV": 5.28}, {"charges": "0/-1", "above_valence_band_eV": 2.12, "below_conduction_band_eV": 4.39}, {"charges": "-1/-2", "above_valence_band_eV": 3.51, "below_conduction_band_eV": 3.0}, {"charges": "-2/-3", "above_valence_band_eV": 3.6, "below_conduction_band_eV": 2.91}, {"charges": "-3/-4", "above_valence_band_eV": 4.01, "below_conduction_band_eV": 2.5}], "formation_energy_with_fermi_level_at_valence_band_top_eV": {"+2": 3.29, "+1": 3.64, "0": 4.87, "-1": 6.99, "-2": 10.5, "-3": 14.1, "-4": 18.11}, "formation_energy_with_fermi_level_in_mid_gap_eV": 3.74, "growth_for_these_energies": {"favours_the_defect": "most", "chemical_potentials_from_elements_at_0_K_eV": {"Si": -7.17}, "in_equilibrium_with": ["O₂ gas at 1000 K and 1 bar", "solid Sr₂SiO₄ from the Materials Project"]}, "opposite_growth": {"chemical_potentials_from_elements_at_0_K_eV": {"Si": 0.0}, "in_equilibrium_with": ["elemental Si"], "adds_to_formation_energy_eV": 7.18}, "unpaired_electrons": {"+2": 0, "+1": 1, "0": 2, "-1": 1, "-2": 0, "-3": 1, "-4": 0}, "capture_of_a_carrier": {"charge_before": -2, "captures": "hole", "zero_phonon_line_eV": 3.51, "relaxation_energy_eV": 1.58, "mean_phonon_energy_meV": 55, "huang_rhys_factor": null, "classical_barrier_to_nonradiative_capture_eV": 0.59, "emission_peak_if_radiative_eV": 1.93, "emission_width_at_300_K_eV": 0.78}}, "structure": {"cell": {"a": 7.476, "b": 6.079, "c": 13.487, "beta": 117}, "sites": [["Sr", "4e", 0.2151, 0.0994, 0.1256], ["Sr", "4e", 0.2565, 0.5907, 0.3404], ["Si", "4e", 0.1586, 0.0881, 0.4081], ["Si", "4e", 0.4505, 0.6498, 0.1183], ["O", "4e", 0.0122, 0.6163, 0.8529], ["O", "4e", 0.0564, 0.176, 0.8997], ["O", "4e", 0.3072, 0.0898, 0.3441], ["O", "4e", 0.318, 0.0596, 0.5422], ["O", "4e", 0.3979, 0.629, 0.5471], ["O", "4e", 0.4333, 0.6737, 0.2312]], "relaxed_in": "r²SCAN", "starting_structure": "a measured one from the Crystallography Open Database"}, "ground_state": {"method": "r²SCAN", "program": "our DFT code", "energy_above_hull_meV_per_atom": 26, "magnetic_order": "none"}, "notes_on_the_results": {"notes": ["Charges from +2 to −4 were calculated, in a supercell of 80 atoms whose images lie 9.6 Å apart. There, at one mean-value k-point, away from Γ, VASP relaxed 60 defect structures with PBEsol, and then, with r²SCAN, the best at each charge that the defect held. A relaxation stops, often at its first step in the second functional, once it is predicted to gain under 4 meV more in the first or 8 meV in the second, and that gain is counted. One that runs out of steps may have up to 50 meV left. The size correction (after Kumagai and Oba) uses a static permittivity of 7.5 to 10.2 by axis. Of two sites it is on the one that is lowest at a charge of −4, by 0.37 eV in PBEsol. Its other charges were started only there, and on another site its levels may differ.", "Aligned by the mean electrostatic potential, HSE06's valence-band top lies 0.81 eV below r²SCAN's, and its conduction-band bottom 0.22 eV above r²SCAN's, whose gap is 5.48 eV with the supercell's settings. Unless it is said below, a deep level stays put while those edges move, so its depth changes by that edge's shift.", "At a charge of −4, one Sr atom nearby moves 1.3 Å towards the site, and then has 4 O at 2.23 to 2.60 Å. At a charge of −3, with one unpaired electron and 84% of the atoms' spin on one O, one Sr atom nearby moves 1.0 Å towards the site, and then has 5 O at 2.40 to 2.76 Å, while one other Sr atom moves 0.5 Å towards the site. At a charge of −2, its 4 nearest O (at first 1.60 to 1.69 Å away) move by up to 0.5 Å outwards and 0.2 Å inwards, and two O have formed a bond of 1.51 Å. At a charge of −1, with one unpaired electron and 96% of the atoms' spin on two O, one O atom nearby moves 1.3 Å, and then has 1 O at 1.35 Å, while one other O atom moves 0.7 Å away from the site. At a charge of 0, with two unpaired electrons and 79% of the atoms' spin on two O, one O atom nearby moves 1.5 Å, into the empty site, and then has 1 O at 1.27 Å.", "At a charge of −2 the defect can capture a hole from the valence-band top, which frees 3.51 eV. The atoms then move, by 7.7 amu^½ Å in mass-weighted distance, and give 1.58 eV to phonons, so the emission peaks at 1.93 eV. Of that relaxation, 0.43 eV is the correction for the cell's size, mostly for the ions' polarisation beyond it. The motion and its forces are only those within the cell. By the forces that set off that motion, the phonons' mean energy is 55 meV, and so the Huang–Rhys factor is 29. That makes the band 0.69 eV wide at half its height in the cold, and 0.78 eV at 300 K. The two states' parabolas cross 0.59 eV up, which is the classical barrier to capture without light. Any error in HSE06's gap passes into these energies. Stiff modes rule the phonons' mean energy, and far softer ones the atoms' motion, so that Huang–Rhys factor can't be trusted. The hole is taken from its band's edge, though by this method it first traps itself in this crystal, by 1.01 eV, which would lower the zero-phonon line by as much. In our tests in GaN, this method's emission peaks were 0.15 to 0.9 eV too low.", "At a charge of +2 and 0 at least one starting structure didn't settle, or rearranged the whole cell, and is left out. At a charge of −2 or above, the vacancy's holes can bond the anions around it in many ways. So further starting structures brought those anions together, or moved one towards the empty site. The most promising new structures, if any, were also relaxed in r²SCAN, and count where it finds them clearly lower. A still lower one isn't ruled out.", "O₂ is taken as no richer than at 1000 K and 1 bar, and all else is at 0 K. With the Fermi level less than 1.98 eV below the conduction-band bottom its energy is below zero, so it would form until it had pushed the Fermi level back.", "The size correction reaches 3.9 eV, so the energy at a charge of −3 and −4 is less sure. The level (+2/+1) lies inside r²SCAN's own valence band, and would leave the gap if it moved with that edge to HSE06's. By this method, the last hole at a charge of +2 is bound hardly more deeply, if at all, than one that traps itself in the perfect crystal, which gains 1.01 eV with its self-interaction avoided. So it may belong or pass to the host, and that charge may not be stable. The charge −2 is stable by only 0.04 eV, which is within this method's error, so it may not be stable at all. Its structure at a charge of +2 and +1 isn't described here, and may differ by bonds that are broken or made. Each charge's spin was chosen at a k-point that splits degenerate levels, and in PBEsol unless another came close there, so a higher one may be the true one. Only the nearest neighbours are listed, so longer bonds may be left out. HSE06 often makes so wide a gap too narrow, by a few tenths of an eV or, in the widest, by over 2 eV, so levels may lie further from one edge or both than is given, and one just inside the true gap may be missed. The edges' error also passes into the formation energies of charged states, and of those with a shallow or localised carrier.", "The remaining notes are on the crystal's structure and ground state.", "The crystal lies 26 meV per atom above another structure of this formula, a measured one (COD 2006166) in space group C2/c."], "on_the_method": {"known_error": "This sort of defect wasn't checked systematically, but donors' levels deeper than 0.1 eV were 0.4 eV from measured ones on average, and anion vacancies' 0.6 eV; formation energies were 0.5 eV off for Schottky and Frenkel pairs, nearly all in halides, and a like calculation of neutral oxygen vacancies was 0.8 eV off."}}, "run_times": {"this_property": ["Our DFT code, r²SCAN single point (40 atoms, 18 k-points): 12 s on 4 vCPUs (AMD EPYC 9R45).", "Our DFT code, HSE06 single point with band energies (40 atoms, 12 k-points, bands at 1 k-point): 93 s on 16 vCPUs (Intel Xeon).", "Our DFT code, r²SCAN single point with band energies (40 atoms, 36 k-points, bands at 4 k-points): 27 s on 4 vCPUs (Intel Xeon 6975P-C).", "Our DFT code, r²SCAN DFPT Γ-point phonons, permittivity and Born charges with their ground state (40 atoms, 18 k-points, further k-points of its own for the field's response): 2.2 min on 16 vCPUs (AMD EPYC).", "pydefect, finite-size charge corrections, 55 runs: 2 to 3 s each on 4 vCPUs, summing to 2.0 min.", "Its runs, timed or not, include those on the perfect crystal, and any on an element, but not those behind its hull of competing phases."]}}